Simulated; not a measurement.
{"series": "Core levels after adsorption of MeSO3H on hydroxylated amorphous oxides", "what_changes": "the oxide", "about": "These values are gathered from the members' own records, and the series may have further members that aren't given here. A pair of members is compared in the methods that have both. The methods disagree on it if two put it in opposite orders, each by more than any stated margin, and it's otherwise too close to tell if one is within that margin. Signs are counted likewise. A percentage is null where the mean size is within the margin. Agreement between methods doesn't show that they're right.", "quantities": [{"quantity": "O 1s binding energy from the clean face's vacuum level, in eV", "methods_and_checks": ["Plane-wave PAW DFT in VASP 6.6.1, as the difference of total energies with and without a core hole, corrected on a surface for the hole's periodic images. Each functional takes the same structure, which r²SCAN+rVV10 in our DFT code relaxed, mostly from a learned potential's proposal. Each element's binding energies are tied to one measured line, so the functionals' agreement on their size shows little, and it's their changes between members that test them. The runs have a frozen core, and on our test molecules r²SCAN's 2p shifts of Al, Si, P and S were on average 6 to 7% larger than all-electron PySCF's, by up to 0.6 eV, and some metals' were off by as large a share or more. A small shift whose initial- and final-state parts nearly cancel can be off by a larger one. A member with unlike atoms of an element gives the sort that its note names. Unless the quantity names an element, that atom can be of another element from one member to the next, as the one that binds comes first. Outside metals each face has its own zero, its vacuum level, so a change of binding energy between faces includes that of their potentials, and spectra wouldn't show it as it stands. Members can differ in their site and coverage, and their own records have the known errors."], "members": [{"member": "amorphous Al₂O₃ with 7.2 OH per nm²", "note": "1s of O in MeSO3H, bonded to S, and to Al of the surface; its sort is unchecked against measurements", "r²SCAN": 538.14, "HSE06": 538.16, "PBEsol": 538.11}, {"member": "amorphous SiO₂ with 4.1 OH per nm²", "note": "1s of O in MeSO3H (which has no bond to the surface), bonded to S; its sort is unchecked against measurements", "r²SCAN": 537.82, "HSE06": 537.82, "PBEsol": 537.84}, {"member": "amorphous HfO₂ with 6.7 OH per nm²", "note": "1s of O in MeSO3H (which has no bond to the surface), bonded to H and S; its sort is unchecked against measurements", "r²SCAN": 537.7, "HSE06": 537.71, "PBEsol": 537.59}]}, {"quantity": "shift from free MeSO3H's O bonded to S, in eV", "methods_and_checks": ["Plane-wave PAW DFT in VASP 6.6.1, as the difference of total energies with and without a core hole, corrected on a surface for the hole's periodic images. Each functional takes the same structure, which r²SCAN+rVV10 in our DFT code relaxed, mostly from a learned potential's proposal. Each element's binding energies are tied to one measured line, so the functionals' agreement on their size shows little, and it's their changes between members that test them. The runs have a frozen core, and on our test molecules r²SCAN's 2p shifts of Al, Si, P and S were on average 6 to 7% larger than all-electron PySCF's, by up to 0.6 eV, and some metals' were off by as large a share or more. A small shift whose initial- and final-state parts nearly cancel can be off by a larger one. A member with unlike atoms of an element gives the sort that its note names. Unless the quantity names an element, that atom can be of another element from one member to the next, as the one that binds comes first. Outside metals each face has its own zero, its vacuum level, so a change of binding energy between faces includes that of their potentials, and spectra wouldn't show it as it stands. Members can differ in their site and coverage, and their own records have the known errors."], "members": [{"member": "amorphous Al₂O₃ with 7.2 OH per nm²", "note": "1s of O in MeSO3H, bonded to S, and to Al of the surface; counted from free MeSO3H's O bonded to S; its sort is unchecked against measurements", "r²SCAN": -0.25, "HSE06": -0.24, "PBEsol": -0.37}, {"member": "amorphous SiO₂ with 4.1 OH per nm²", "note": "1s of O in MeSO3H (which has no bond to the surface), bonded to S; counted from free MeSO3H's O bonded to S; its sort is unchecked against measurements", "r²SCAN": -0.62, "HSE06": -0.63, "PBEsol": -0.68}, {"member": "amorphous HfO₂ with 6.7 OH per nm²", "note": "1s of O in MeSO3H (which has no bond to the surface), bonded to S; counted from free MeSO3H's O bonded to S; its sort is unchecked against measurements", "r²SCAN": -1.65, "HSE06": -1.64, "PBEsol": -1.73}], "agreement": {"margin": 0.1, "all methods": {"on_each_member's_sign": {"agree": 3, "disagree": 0}, "on_each_pair's_order": {"agree": 3, "disagree": 0}}, "HSE06 against r²SCAN": {"on_each_member's_sign": {"agree": 3, "disagree": 0}, "on_each_pair's_order": {"agree": 3, "disagree": 0}, "mean_difference": 0.00333, "mean_absolute_difference_as_percent_of_the_mean_size": 1.2, "mean_absolute_difference_in_changes_between_members_as_percent_of_their_mean_size": 1.4}, "PBEsol against r²SCAN": {"on_each_member's_sign": {"agree": 3, "disagree": 0}, "on_each_pair's_order": {"agree": 3, "disagree": 0}, "mean_difference": -0.0867, "mean_absolute_difference_as_percent_of_the_mean_size": 10.3, "mean_absolute_difference_in_changes_between_members_as_percent_of_their_mean_size": 4.3}}}, {"quantity": "S 2p3/2 binding energy from the clean face's vacuum level, in eV", "methods_and_checks": ["Plane-wave PAW DFT in VASP 6.6.1, as the difference of total energies with and without a core hole, corrected on a surface for the hole's periodic images. Each functional takes the same structure, which r²SCAN+rVV10 in our DFT code relaxed, mostly from a learned potential's proposal. Each element's binding energies are tied to one measured line, so the functionals' agreement on their size shows little, and it's their changes between members that test them. The runs have a frozen core, and on our test molecules r²SCAN's 2p shifts of Al, Si, P and S were on average 6 to 7% larger than all-electron PySCF's, by up to 0.6 eV, and some metals' were off by as large a share or more. A small shift whose initial- and final-state parts nearly cancel can be off by a larger one. A member with unlike atoms of an element gives the sort that its note names. Unless the quantity names an element, that atom can be of another element from one member to the next, as the one that binds comes first. Outside metals each face has its own zero, its vacuum level, so a change of binding energy between faces includes that of their potentials, and spectra wouldn't show it as it stands. Members can differ in their site and coverage, and their own records have the known errors."], "members": [{"member": "amorphous Al₂O₃ with 7.2 OH per nm²", "note": "2p3/2 of S in MeSO3H, bonded to 3 O and C; its sort is unchecked against measurements", "r²SCAN": 174.34, "HSE06": 174.57, "PBEsol": 173.93}, {"member": "amorphous SiO₂ with 4.1 OH per nm²", "note": "2p3/2 of S in MeSO3H (which has no bond to the surface), bonded to 3 O and C; its sort is unchecked against measurements", "r²SCAN": 174.3, "HSE06": 174.5, "PBEsol": 173.92}, {"member": "amorphous HfO₂ with 6.7 OH per nm²", "note": "2p3/2 of S in MeSO3H (which has no bond to the surface), bonded to 3 O and C; its sort is unchecked against measurements", "r²SCAN": 173.29, "HSE06": 173.5, "PBEsol": 172.89}], "agreement": {"margin": 0.1, "all methods": {"on_each_member's_sign": {"agree": 3, "disagree": 0}, "on_each_pair's_order": {"agree": 2, "disagree": 0, "too_close_to_tell": 1}}, "HSE06 against r²SCAN": {"on_each_member's_sign": {"agree": 3, "disagree": 0}, "on_each_pair's_order": {"agree": 2, "disagree": 0, "too_close_to_tell": 1}, "mean_difference": 0.213, "mean_absolute_difference_as_percent_of_the_mean_size": 0.1, "mean_absolute_difference_in_changes_between_members_as_percent_of_their_mean_size": 2.9}, "PBEsol against r²SCAN": {"on_each_member's_sign": {"agree": 3, "disagree": 0}, "on_each_pair's_order": {"agree": 2, "disagree": 0, "too_close_to_tell": 1}, "mean_difference": -0.397, "mean_absolute_difference_as_percent_of_the_mean_size": 0.2, "mean_absolute_difference_in_changes_between_members_as_percent_of_their_mean_size": 2.9}}}, {"quantity": "shift from free MeSO3H's S bonded to 3 O and C, in eV", "methods_and_checks": ["Plane-wave PAW DFT in VASP 6.6.1, as the difference of total energies with and without a core hole, corrected on a surface for the hole's periodic images. Each functional takes the same structure, which r²SCAN+rVV10 in our DFT code relaxed, mostly from a learned potential's proposal. Each element's binding energies are tied to one measured line, so the functionals' agreement on their size shows little, and it's their changes between members that test them. The runs have a frozen core, and on our test molecules r²SCAN's 2p shifts of Al, Si, P and S were on average 6 to 7% larger than all-electron PySCF's, by up to 0.6 eV, and some metals' were off by as large a share or more. A small shift whose initial- and final-state parts nearly cancel can be off by a larger one. A member with unlike atoms of an element gives the sort that its note names. Unless the quantity names an element, that atom can be of another element from one member to the next, as the one that binds comes first. Outside metals each face has its own zero, its vacuum level, so a change of binding energy between faces includes that of their potentials, and spectra wouldn't show it as it stands. Members can differ in their site and coverage, and their own records have the known errors."], "members": [{"member": "amorphous Al₂O₃ with 7.2 OH per nm²", "note": "2p3/2 of S in MeSO3H, bonded to 3 O and C; counted from free MeSO3H's S bonded to 3 O and C; its sort is unchecked against measurements", "r²SCAN": -0.52, "HSE06": -0.5, "PBEsol": -0.62}, {"member": "amorphous SiO₂ with 4.1 OH per nm²", "note": "2p3/2 of S in MeSO3H (which has no bond to the surface), bonded to 3 O and C; counted from free MeSO3H's S bonded to 3 O and C; its sort is unchecked against measurements", "r²SCAN": -0.56, "HSE06": -0.57, "PBEsol": -0.63}, {"member": "amorphous HfO₂ with 6.7 OH per nm²", "note": "2p3/2 of S in MeSO3H (which has no bond to the surface), bonded to 3 O and C; counted from free MeSO3H's S bonded to 3 O and C; its sort is unchecked against measurements", "r²SCAN": -1.58, "HSE06": -1.57, "PBEsol": -1.66}], "agreement": {"margin": 0.1, "all methods": {"on_each_member's_sign": {"agree": 3, "disagree": 0}, "on_each_pair's_order": {"agree": 2, "disagree": 0, "too_close_to_tell": 1}}, "HSE06 against r²SCAN": {"on_each_member's_sign": {"agree": 3, "disagree": 0}, "on_each_pair's_order": {"agree": 2, "disagree": 0, "too_close_to_tell": 1}, "mean_difference": 0.00667, "mean_absolute_difference_as_percent_of_the_mean_size": 1.5, "mean_absolute_difference_in_changes_between_members_as_percent_of_their_mean_size": 2.8}, "PBEsol against r²SCAN": {"on_each_member's_sign": {"agree": 3, "disagree": 0}, "on_each_pair's_order": {"agree": 2, "disagree": 0, "too_close_to_tell": 1}, "mean_difference": -0.0833, "mean_absolute_difference_as_percent_of_the_mean_size": 9.4, "mean_absolute_difference_in_changes_between_members_as_percent_of_their_mean_size": 2.8}}}, {"quantity": "C 1s binding energy from the clean face's vacuum level, in eV", "methods_and_checks": ["Plane-wave PAW DFT in VASP 6.6.1, as the difference of total energies with and without a core hole, corrected on a surface for the hole's periodic images. Each functional takes the same structure, which r²SCAN+rVV10 in our DFT code relaxed, mostly from a learned potential's proposal. Each element's binding energies are tied to one measured line, so the functionals' agreement on their size shows little, and it's their changes between members that test them. The runs have a frozen core, and on our test molecules r²SCAN's 2p shifts of Al, Si, P and S were on average 6 to 7% larger than all-electron PySCF's, by up to 0.6 eV, and some metals' were off by as large a share or more. A small shift whose initial- and final-state parts nearly cancel can be off by a larger one. A member with unlike atoms of an element gives the sort that its note names. Unless the quantity names an element, that atom can be of another element from one member to the next, as the one that binds comes first. Outside metals each face has its own zero, its vacuum level, so a change of binding energy between faces includes that of their potentials, and spectra wouldn't show it as it stands. Members can differ in their site and coverage, and their own records have the known errors."], "members": [{"member": "amorphous Al₂O₃ with 7.2 OH per nm²", "note": "1s of C in MeSO3H, bonded to 3 H and S; its sort is unchecked against measurements", "r²SCAN": 291.15, "HSE06": 291.25, "PBEsol": 291.04}, {"member": "amorphous SiO₂ with 4.1 OH per nm²", "note": "1s of C in MeSO3H (which has no bond to the surface), bonded to 3 H and S; its sort is unchecked against measurements", "r²SCAN": 290.91, "HSE06": 291.0, "PBEsol": 290.82}, {"member": "amorphous HfO₂ with 6.7 OH per nm²", "note": "1s of C in MeSO3H (which has no bond to the surface), bonded to 3 H and S; its sort is unchecked against measurements", "r²SCAN": 290.32, "HSE06": 290.41, "PBEsol": 290.21}], "agreement": {"margin": 0.1, "all methods": {"on_each_member's_sign": {"agree": 3, "disagree": 0}, "on_each_pair's_order": {"agree": 3, "disagree": 0}}, "HSE06 against r²SCAN": {"on_each_member's_sign": {"agree": 3, "disagree": 0}, "on_each_pair's_order": {"agree": 3, "disagree": 0}, "mean_difference": 0.0933, "mean_absolute_difference_as_percent_of_the_mean_size": 0.0, "mean_absolute_difference_in_changes_between_members_as_percent_of_their_mean_size": 1.2}, "PBEsol against r²SCAN": {"on_each_member's_sign": {"agree": 3, "disagree": 0}, "on_each_pair's_order": {"agree": 3, "disagree": 0}, "mean_difference": -0.103, "mean_absolute_difference_as_percent_of_the_mean_size": 0.0, "mean_absolute_difference_in_changes_between_members_as_percent_of_their_mean_size": 2.4}}}, {"quantity": "shift from free MeSO3H's C bonded to 3 H and S, in eV", "methods_and_checks": ["Plane-wave PAW DFT in VASP 6.6.1, as the difference of total energies with and without a core hole, corrected on a surface for the hole's periodic images. Each functional takes the same structure, which r²SCAN+rVV10 in our DFT code relaxed, mostly from a learned potential's proposal. Each element's binding energies are tied to one measured line, so the functionals' agreement on their size shows little, and it's their changes between members that test them. The runs have a frozen core, and on our test molecules r²SCAN's 2p shifts of Al, Si, P and S were on average 6 to 7% larger than all-electron PySCF's, by up to 0.6 eV, and some metals' were off by as large a share or more. A small shift whose initial- and final-state parts nearly cancel can be off by a larger one. A member with unlike atoms of an element gives the sort that its note names. Unless the quantity names an element, that atom can be of another element from one member to the next, as the one that binds comes first. Outside metals each face has its own zero, its vacuum level, so a change of binding energy between faces includes that of their potentials, and spectra wouldn't show it as it stands. Members can differ in their site and coverage, and their own records have the known errors."], "members": [{"member": "amorphous Al₂O₃ with 7.2 OH per nm²", "note": "1s of C in MeSO3H, bonded to 3 H and S; counted from free MeSO3H's C bonded to 3 H and S; its sort is unchecked against measurements", "r²SCAN": -0.98, "HSE06": -0.96, "PBEsol": -1.06}, {"member": "amorphous SiO₂ with 4.1 OH per nm²", "note": "1s of C in MeSO3H (which has no bond to the surface), bonded to 3 H and S; counted from free MeSO3H's C bonded to 3 H and S; its sort is unchecked against measurements", "r²SCAN": -1.22, "HSE06": -1.21, "PBEsol": -1.28}, {"member": "amorphous HfO₂ with 6.7 OH per nm²", "note": "1s of C in MeSO3H (which has no bond to the surface), bonded to 3 H and S; counted from free MeSO3H's C bonded to 3 H and S; its sort is unchecked against measurements", "r²SCAN": -1.82, "HSE06": -1.8, "PBEsol": -1.89}], "agreement": {"margin": 0.1, "all methods": {"on_each_member's_sign": {"agree": 3, "disagree": 0}, "on_each_pair's_order": {"agree": 3, "disagree": 0}}, "HSE06 against r²SCAN": {"on_each_member's_sign": {"agree": 3, "disagree": 0}, "on_each_pair's_order": {"agree": 3, "disagree": 0}, "mean_difference": 0.0167, "mean_absolute_difference_as_percent_of_the_mean_size": 1.2, "mean_absolute_difference_in_changes_between_members_as_percent_of_their_mean_size": 1.2}, "PBEsol against r²SCAN": {"on_each_member's_sign": {"agree": 3, "disagree": 0}, "on_each_pair's_order": {"agree": 3, "disagree": 0}, "mean_difference": -0.07, "mean_absolute_difference_as_percent_of_the_mean_size": 5.2, "mean_absolute_difference_in_changes_between_members_as_percent_of_their_mean_size": 2.4}}}, {"quantity": "shift from free MeSO3H's O bonded to H and S, in eV", "methods_and_checks": ["Plane-wave PAW DFT in VASP 6.6.1, as the difference of total energies with and without a core hole, corrected on a surface for the hole's periodic images. Each functional takes the same structure, which r²SCAN+rVV10 in our DFT code relaxed, mostly from a learned potential's proposal. Each element's binding energies are tied to one measured line, so the functionals' agreement on their size shows little, and it's their changes between members that test them. The runs have a frozen core, and on our test molecules r²SCAN's 2p shifts of Al, Si, P and S were on average 6 to 7% larger than all-electron PySCF's, by up to 0.6 eV, and some metals' were off by as large a share or more. A small shift whose initial- and final-state parts nearly cancel can be off by a larger one. A member with unlike atoms of an element gives the sort that its note names. Unless the quantity names an element, that atom can be of another element from one member to the next, as the one that binds comes first. Outside metals each face has its own zero, its vacuum level, so a change of binding energy between faces includes that of their potentials, and spectra wouldn't show it as it stands. Members can differ in their site and coverage, and their own records have the known errors."], "members": [{"member": "amorphous Al₂O₃ with 7.2 OH per nm²", "note": "1s of O in MeSO3H, bonded to H and S; counted from free MeSO3H's O bonded to H and S; its sort is unchecked against measurements", "r²SCAN": -1.69, "HSE06": -1.67, "PBEsol": -1.73}, {"member": "amorphous SiO₂ with 4.1 OH per nm²", "note": "1s of O in MeSO3H (which has no bond to the surface), bonded to H and S; counted from free MeSO3H's O bonded to H and S; its sort is unchecked against measurements", "r²SCAN": -1.16, "HSE06": -1.15, "PBEsol": -1.21}, {"member": "amorphous HfO₂ with 6.7 OH per nm²", "note": "1s of O in MeSO3H (which has no bond to the surface), bonded to H and S; counted from free MeSO3H's O bonded to H and S; its sort is unchecked against measurements", "r²SCAN": -2.6, "HSE06": -2.6, "PBEsol": -2.66}], "agreement": {"margin": 0.1, "all methods": {"on_each_member's_sign": {"agree": 3, "disagree": 0}, "on_each_pair's_order": {"agree": 3, "disagree": 0}}, "HSE06 against r²SCAN": {"on_each_member's_sign": {"agree": 3, "disagree": 0}, "on_each_pair's_order": {"agree": 3, "disagree": 0}, "mean_difference": 0.01, "mean_absolute_difference_as_percent_of_the_mean_size": 0.6, "mean_absolute_difference_in_changes_between_members_as_percent_of_their_mean_size": 1.4}, "PBEsol against r²SCAN": {"on_each_member's_sign": {"agree": 3, "disagree": 0}, "on_each_pair's_order": {"agree": 3, "disagree": 0}, "mean_difference": -0.05, "mean_absolute_difference_as_percent_of_the_mean_size": 2.8, "mean_absolute_difference_in_changes_between_members_as_percent_of_their_mean_size": 1.4}}}]}